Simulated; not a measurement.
{"film": "amorphous In–Ga–Zn oxide (In:Ga:Zn = 3:2:1)", "defect": "one added F", "series": "Added F atoms in amorphous In–Ga–Zn oxide (In:Ga:Zn = 3:2:1), from site to site", "method": "Plane-wave PAW DFT in our DFT code, at the one k-point (¼, ¼, ¼) and at the film's own fixed lattice. r²SCAN found the structures, with the middle of a smooth cutoff at 330 eV in the searches and then at 540 eV. HSE06, DD-PBE0 and HISS are single points at those structures, at 510 eV. DD-PBE0 has 1/ε∞ = 0.267 of exact exchange, by the film's calculated ε∞, and HISS is a double range-separated hybrid. An even number of electrons was relaxed without spin, and then tested for a lower magnetic state in r²SCAN, but not in the hybrids. \"HSE06, relaxed\" is no single point, but has each structure converged again in HSE06. At each charge DFT relaxed starting structures about the site. Where a first round of those gave a form of the wanted sort, with an even number of electrons, a learned potential proposed more. The lowest form of that sort was taken, which needn't be the lowest in the cell. Where hops were searched, it then settled, step by step, into any lower minimum that it reaches with its charge kept, either over less than 0.2 eV or, if that minimum is no hop away, by a way no higher than its lowest hop. The film wasn't annealed about it. Only the ion F⁻ was searched, between the film's atoms or in the place of an O that it pushes out. The first starts lay within about 3.5 Å of the chosen O, and were followed wherever they relaxed to. A formation energy has the Fermi level at the same method's conduction edge, counts F from ½F₂ at rest, and has Kumagai and Oba's correction for a charge's images. The edges are from a 2×2×2 mesh through Γ. Electrons that spread over more than a quarter of the atoms are the band's, and give no value. Atoms' charges and spins, lengths and harmonic wavenumbers are r²SCAN's, the last with all but the defect's own atoms held. A free energy adds the ideal gases, those atoms' modes and an O₂'s spin states, less the chosen O's three modes for each O of the film that those atoms include or replace, and no other change in the film's vibrations or edges. To see whether the glass itself had relaxed, each of r²SCAN's forms was undone and relaxed, which can miss a gain. A form one hop away wasn't, and may include one. It's the end of a hop that was recorded, and others may end lower. In, Ga and Zn count as bonded to O, F or N within 2.65, 2.35 and 2.5 Å, and to Cl within 0.35 more. Two anions are bonded within 2.1 Å, or 2.3 with Cl. A metal's count of O leaves out an added O₂. Its bond to O is broken or made if it passes that length by 0.15 Å on both sides. Coordinates are in Å from the middle of the defect's anions, or from the O that has most of a lone hole, as are a form's distances to the chosen site and to other forms. The film's change leaves out any atom that is added or taken out, with its bonds.", "film's_making": "The film is modelled by 8 cubic, periodic and stoichiometric cells of 174 atoms, with no surface and no hydrogen of their own. A learned potential cooled each from a melt, at 10 K/ps from 1,900 to 700 K, at no pressure. r²SCAN relaxed the cells to zero pressure, though a cube keeps a shear stress of about 1 GPa, and aged them: it put a vacancy (neutral, and +2) or a proton at each O, or a hydride beside each metal atom, relaxed, undid that and relaxed again, and kept any form that was over 0.04 eV lower with no O–O or metal–metal bond. A wider search can still find lower ones. A sputtered or ALD film isn't made so, and its structure may differ.", "known_errors": "At 30 sites of ten such defects in three compositions, r²SCAN's search was repeated with up to twice the starts and other random shakes. Of their 55 forms, 51 kept their energy within 0.05 eV. The other four differed by 0.3 to 0.5 eV (20 to 35% of r²SCAN's mean gap), two each way, so a search can miss a lower form. In cells four times as large, relaxed again in r²SCAN at the lower cutoff and with no new search, 55 formation energies moved by 0.13 eV, and 39 levels by 0.12 (root mean squares; both about 9% of that gap). Those of charged added O, of two holes and of two trapped electrons moved by up to 0.5. At the same structures, 16 r²SCAN levels differed in VASP by 0.04 eV, and 47 formation energies by 0.08 (root mean squares; 3 and 6% of that gap).", "lab_check": "No energy or level of this defect in an amorphous film was compared with a measurement, so those and their trends with composition are unchecked. In crystals, the enthalpies of making ZnF₂ and GaF₃ from their metals' oxides and F₂, with O₂ given off, were compared with measured ones, at 298 K and with r²SCAN's harmonic modes. HSE06's were 2.5% off (0.05 eV for each F; a root mean square), within our bar of 0.2 eV, r²SCAN's and DD-PBE0's 3%, and HISS's 6%. HSE06's gap of amorphous InGaZnO₄ is 21% under measured ones, and DD-PBE0's and HISS's are 8 to 9% over.", "cell": {"atoms": "In36 Ga24 Zn12 O102", "side_Å": 12.99, "film's_density_g/cm³": 6.15}, "site": "cell 3, site 118, an O that was chosen at random, apart from its cell's others", "cell's_gap_eV": {"r²SCAN": 1.45, "HSE06": 2.5, "DD-PBE0": 3.36, "HISS": 3.44, "HSE06, relaxed": 2.59}, "calculated_static_permittivity_in_the_correction": 14.0, "charges": [{"charge": "−1", "starting_structures": "54", "it_is": "a fluoride ion", "its_anions": [{"atom": "F", "its_metals_(and_how_many_O_each_has)": "Ga at 2.04 Å (4 O), In at 2.21 Å (5 O)", "Bader_charge_e": -0.8}], "from_the_chosen_site_Å": 5.3, "film's_change": {"furthest_move": "O by 0.29 Å"}, "atoms_within_3.5_Å_xyz": "F 0.00 0.00 0.00; Ga -1.62 0.97 -0.77; In 0.81 1.97 0.57; O -2.23 0.62 0.95; O -0.36 2.23 -1.29; O -1.20 -2.41 -0.06; O 0.99 -0.30 -2.52; In -1.69 -1.32 1.85; In -0.68 -1.74 -2.16; O 2.38 1.43 -0.77; O 0.40 -1.62 2.36; O 2.35 -1.68 0.14; O -2.29 -0.44 -1.79; O 1.49 1.16 2.37; In 2.30 -0.77 2.07; In 2.91 -0.56 -1.55; In 0.89 -3.26 -0.05; In 1.28 1.96 -2.59", "its_own_atoms'_wavenumbers_cm⁻¹": [355, 309, 219], "formation_energy_eV": {"r²SCAN": -3.06, "HSE06": -2.98, "DD-PBE0": -3.38, "HISS": -3.62, "HSE06, relaxed": -3.02}, "of_which_the_images'_correction_in_r²SCAN_eV": 0.1, "to_add_for_a_free_energy_eV": {"against": "1 bar of F₂", "100 °C": 0.33, "250 °C": 0.45}}], "note_on_the_runs": "A run of rough relaxations has up to four, with the time of all and the steps of the longest.", "run_times": ["rough r²SCAN relaxations of a search, in our DFT code, 16 runs (174 to 175 atoms): 94 to 1,811 s each on 4 vCPUs (AMD EPYC, Intel Xeon).", "relaxations with a learned potential, and not DFT (175 atoms): 7 s on one shared H100.", "r²SCAN relaxation and single point, in our DFT code, 2 runs (174 to 175 atoms): 190 to 256 s each on 8 vCPUs (AMD EPYC).", "single points in HSE06, DD-PBE0, HISS, with the search for lower states, in our DFT code (175 atoms): 40 s on one H100.", "HSE06 relaxation and single point, in our DFT code (175 atoms): 44 s on one H100.", "r²SCAN force constants by finite differences, in our DFT code, 2 runs (174 to 175 atoms): 179 to 454 s each on 8 vCPUs (AMD EPYC, Intel Xeon).", "the molecule F₂ in each method, with its modes, in our DFT code (2 atoms): 270 s on 8 vCPUs (AMD EPYC).", "rough r²SCAN relaxations of a search, in our DFT code (174 atoms): 66 s on 8 vCPUs (AMD EPYC).", "single points in HSE06, DD-PBE0, HISS, with the search for lower states, in our DFT code (174 atoms): 47 s on one H200.", "HSE06 relaxation and single point, in our DFT code (174 atoms): 20 s on one H200.", "single points in r²SCAN, HSE06, DD-PBE0, HISS, with the search for lower states, in our DFT code (174 atoms): 126 s on one H200.", "single points in HSE06, with the search for lower states, in our DFT code (174 atoms): 36 s on one H200."]}